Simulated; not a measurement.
{"formula": "CaBi2Cu2O4Te2", "space_group": "I4/mmm", "property": "orbital make-up of the electronic states", "method": {"name": "r²SCAN+rVV10, with Löwdin's projections of the states", "program": "our DFT code", "known_error": "In our tests on 61 crystals, our DFT code and VASP agreed within 0.05 eV on a centre and 1 point on a share nine times in ten, but another choice of orbitals often changes a share by 10 to 60% of itself, and typically moves a centre by 0.1 eV, or by 0.3 for an early metal's d and 0.7 for a metal's p."}, "notes": ["Our DFT code projects the states on free atoms' orbitals, made orthogonal by Löwdin's method, and our own script averages over energy, so counts and shares are approximate.", "A shell's centre is the mean energy of the middle 80% of its filled states, over all its element's atoms, and its marks are the means around their 10% and 90% points. Its count includes its share of the bonds, so a formally empty shell has one too.", "What a shell has below the lowest energy that is counted, as in the 2s bands of N, O and F, is left out, so its count can be short.", "Energies are from the Fermi level, and states are counted down to −12 eV, or −17 for Bi 6s and Te 5s. A shell may have gaps between its marks, so its centre is a mean and needn't be a level. Weight in a distant band can pull a mark far out, and the centre too.", "Densities of states are of both spins, and are converged to about 5%, except beside narrow peaks and in dips. Those at the Fermi level are averaged over about 0.1 eV, so beside a steep edge they take in its tail.", "The rest of the states lies in shells that aren't named, such as most elements' outer s, or in no orbital, as between the atoms. Most metals' empty p shells aren't projected on, so their neighbours' counts and shares take in part of that weight.", "The empty d shell of Ca is projected on for the shares, and not for the counts.", "The d shell of Ca is wide enough to take in part of the neighbours' states, so its weight at the Fermi level can be too high.", "These states are calculated without spin–orbit coupling, which would split Bi 6p and Te 5p."], "structure": {"cell": {"a": 3.865, "c": 27.731}, "sites": [["Ca", "2a", 0, 0, 0], ["Bi", "4e", 0, 0, 0.4117], ["Cu", "4d", 0, 0.5, 0.25], ["O", "8g", 0, 0.5, 0.0528], ["Te", "4e", 0, 0, 0.1879]], "relaxed_in": "r²SCAN+rVV10", "starting_structure": "a calculated one from the Alexandria database"}, "values": {"filled_shells": {"Bi 6s": {"electrons_per_atom": 1.6, "centre_eV": -8.44, "lower_mark_eV": -10.2, "upper_mark_eV": -1.7}, "Bi 6p": {"electrons_per_atom": 1.6, "centre_eV": -3.34, "lower_mark_eV": -5.3, "upper_mark_eV": -1.1}, "Cu 3d": {"electrons_per_atom": 9.7, "centre_eV": -2.84, "lower_mark_eV": -4.0, "upper_mark_eV": -1.5}, "O 2p": {"electrons_per_atom": 5.0, "centre_eV": -2.12, "lower_mark_eV": -4.8, "upper_mark_eV": -0.5}, "Te 5s": {"electrons_per_atom": 1.9, "centre_eV": -11.33, "lower_mark_eV": -12.1, "upper_mark_eV": -6.7}, "Te 5p": {"electrons_per_atom": 4.5, "centre_eV": -2.89, "lower_mark_eV": -5.1, "upper_mark_eV": -0.6}}, "states_at_the_fermi_level_per_eV_per_atom": 0.29, "mean_states_per_eV_per_atom_in_ranges_from_the_fermi_level": {"−1.5 to 0 eV": 0.88, "−0.3 to 0 eV": 0.51, "0 to 0.3 eV": 0.21, "0 to 1.5 eV": 0.12}, "shares_at_the_fermi_level_percent": {"O 2p": 40, "Te 5p": 35, "Cu 3d": 13, "Bi 6s": 5, "Bi 6p": 3, "Ca 3d": 1, "the rest": 3}, "states_at_the_fermi_level_per_eV_per_atom_of_its_element": {"Ca 3d": 0.02, "Bi 6s": 0.081, "Bi 6p": 0.048, "Cu 3d": 0.22, "O 2p": 0.32, "Te 5s": 0.007, "Te 5p": 0.55}}, "ground_state": {"method": "r²SCAN+rVV10", "program": "our DFT code", "energy_above_hull_meV_per_atom": 62, "magnetic_order": "none"}, "notes_on_the_results": {"notes": ["Within 1.5 eV of the Fermi level the density of states, per eV and atom and averaged over about 0.1 eV, is highest (1.13) at −1.25 eV. Within 1.5 eV of the Fermi level it is lowest (0.000) at the upper end of that range."]}, "run_times": {"this_property": ["Our DFT code, r²SCAN+rVV10 single point with density of states, 2 runs (11 atoms, 9×9×9 k-mesh, 17×17×17 k-mesh for the density of states): 35 to 49 s each on 16 vCPUs (AMD EPYC).", "Of these, the runs added for the analysis of the shells (methods run: r²SCAN+rVV10) used 13 vCPU-minutes.", "Of these, the runs added for the analysis of the Fermi level (methods run: r²SCAN+rVV10) used 9.3 vCPU-minutes.", "A calculation may also rest on runs that weren't added for it."]}}